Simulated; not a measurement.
{"formula": "Ba2Co2AlF11", "space_group": "P3_2", "property": "Bader charges", "method": {"name": "r²SCAN+U (U = 2.3 eV on Co), with Bader's analysis of the density", "program": "our DFT code", "known_error": "In our tests on over 100 crystals, our DFT code's and VASP's mean charges of an element differed by 0.01 e in the median, and by about 0.3 e at most, in perchlorates, where our DFT code's match a calculation with all the electrons."}, "notes": ["Sites are numbered by element in the order of the structure's list, and are given only where an element's atoms differ by 0.05 e or more.", "A Bader charge is not an oxidation state: in a salt it's usually smaller, and in an alloy it also counts how the atoms share the space.", "Our own script averages the atoms' charges, and gives any maximum of the density on a bond between two like atoms of a non-metal or metalloid to those atoms.", "The remaining notes are on the crystal's structure and ground state.", "In our tests on five chlorides and bromides, the gap in r²SCAN with a U was up to 1.5 eV too narrow. We have tested no fluoride, whose gap may be several eV too narrow.", "r²SCAN+U can choose the wrong magnetic order, or give one to a crystal that really has none."], "caution": "The crystal's structure or ground state is in some doubt; see the notes after the results.", "structure": {"cell": {"a": 7.318, "c": 14.135}, "sites": [["Ba", "3a", 0.0159, 0.1725, 0], ["Ba", "3a", 0.5266, 0.2028, 0.802], ["Co", "3a", 0.1042, 0.4783, 0.7455], ["Co", "3a", 0.3286, 0.3138, 0.5867], ["Al", "3a", 0.1674, 0.5054, 0.2644], ["F", "3a", 0.0329, 0.1781, 0.5474], ["F", "3a", 0.0842, 0.3971, 0.1525], ["F", "3a", 0.0707, 0.7253, 0.0548], ["F", "3a", 0.0756, 0.6023, 0.6049], ["F", "3a", 0.2171, 0.564, 0.8906], ["F", "3a", 0.2288, 0.5879, 0.3865], ["F", "3a", 0.2489, 0.0084, 0.6457], ["F", "3a", 0.3099, 0.1219, 0.1128], ["F", "3a", 0.4259, 0.3911, 0.9408], ["F", "3a", 0.4141, 0.3245, 0.4498], ["F", "3a", 0.5746, 0.2008, 0.2904]], "relaxed_in": "r²SCAN+U (U = 2.3 eV on Co)", "starting_structure": "a calculated one from the Materials Project"}, "values": {"mean_charges_e": {"Ba": 1.77, "Co": 1.53, "Al": 2.63, "F": -0.84}, "charges_of_unlike_sites_e": {"F1": -0.81, "F2": -0.88, "F3": -0.79, "F4": -0.87, "F5": -0.86, "F6": -0.85, "F7": -0.87, "F8": -0.82, "F9": -0.88, "F10": -0.8, "F11": -0.81}, "mean_basin_volumes_Å3": {"Ba": 23.6, "Co": 9.6, "Al": 3.0, "F": 13.6}}, "ground_state": {"method": "r²SCAN+U", "program": "our DFT code", "energy_above_hull_meV_per_atom": 32, "magnetic_order": "ferrimagnetic", "kind_of_order_is_decided_in_this_method": false}, "notes_on_the_results": {"notes": ["The remaining notes are on the crystal's structure and ground state.", "The magnetic order is undecided, since the lowest states are too close to rank with confidence. Its opposed Co moments are equal, as in an antiferromagnet, and it counts as ferrimagnetic only because no symmetry relates their sites."]}, "run_times": {"this_property": ["Our DFT code, r²SCAN+U single point with Bader charges (48 atoms, 72 k-points, spin-polarised): 7.6 min on 16 vCPUs (AMD EPYC)."]}}